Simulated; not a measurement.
{"formula": "Y2MgNiO6", "space_group": "R-3", "property": "spin–orbit splittings at the band edges", "method": {"name": "r²SCAN with spin–orbit coupling", "program": "dft", "known_error": "In our tests on 11 semiconductors with no atom heavier than tellurium, r²SCAN's split-off energies were typically 5% under the measured ones (in Carrier and Wei, arXiv:cond-mat/0403409), while its gaps are usually too narrow, and its spin splittings have had only one test against measurement (Sakano et al., arXiv:1205.3005)."}, "notes": ["The bands, and so the gap, were made self-consistent with spin–orbit coupling, with no atom moved.", "The crystal has an inversion, which with time reversal keeps every level twofold, so no band's spins are split.", "Coordinates of k are in the reciprocal axes of the conventional cell.", "The remaining notes are on the crystal's structure and ground state.", "In a compound of low-spin Fe, Co or Ni without moments, the gap in r²SCAN+U can be too wide as well as too narrow."], "values": {"r²SCAN_gap_without_the_coupling_eV": 1.89, "r²SCAN_gap_with_the_coupling_eV": 1.89, "valence_top_at": "Γ", "conduction_bottom_at": "zone-boundary point k = (0, 0.5, 1)", "valence_spin_splitting_meV": 0, "valence_spin_splitting_coefficient_α_eV_Å": 0, "conduction_spin_splitting_meV": 0, "conduction_spin_splitting_coefficient_α_eV_Å": 0}, "structure": {"cell": {"a": 5.397, "c": 12.59}, "sites": [["Y", "6c", 0, 0, 0.2573], ["Mg", "3a", 0, 0, 0], ["Ni", "3b", 0, 0, 0.5], ["O", "18f", 0.0209, 0.4244, 0.2501]], "relaxed_in": "r²SCAN+U (U = 2.4 eV on Ni)", "starting_structure": "a calculated one from the Alexandria database"}, "ground_state": {"method": "r²SCAN+U", "program": "dft", "energy_above_hull_meV_per_atom": 53, "magnetic_order": "none"}, "notes_on_the_results": {"notes": ["Without the coupling, neither edge is a threefold level that lies clear of the other bands, so no split-off energy is given."]}, "run_times": {"this_property": ["r²SCAN single point, 2 runs (10 atoms): 5 s (98 k-points) and 11 s (7×7×7 k-mesh) on 4 vCPUs (Intel Xeon).", "r²SCAN single point with band energies, 2 runs (10 atoms, 98 k-points): 7 s (bands at 10 k-points) and 13 s (bands at 91 k-points) on 4 vCPUs (Intel Xeon).", "r²SCAN+SOC single point with band energies (10 atoms, 98 k-points, with a search for the band edges over many further k-points): 7 s on 16 vCPUs (AMD EPYC).", "Together these used 4.3 vCPU-minutes."]}}